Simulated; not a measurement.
{"formula": "Mg2NiCl6", "space_group": "C2/m", "property": "refractive index and optical absorption", "method": {"name": "r²SCAN+U+rVV10 by independent particles, moved to HSE06's gap, without excitons, local fields, phonons or spin–orbit coupling", "program": "dft", "known_error": "We have no test on magnets, and in our tests on 54 other crystals with direct gaps over 1.2 eV, it missed the refractive index measured below the gap by 3% on average."}, "notes": ["In a magnet one shift for all transitions is crude, and those within an ion's own shell, which colour many such crystals, are missing. Local fields would lower the index and the absorption most for light polarised perpendicular to its layers. In our tests on four layered semiconductors, that index less the one within the layers was 0.2 to 0.6 too high, so a large birefringence may be half the real one, and a small one many times too small or of the wrong sign.", "The onsets share the error of HSE06's gap. In our tests on 44 magnetic insulators of 3d metals, HSE06 missed the measured gap, mostly an edge of absorption, by 0.7 eV on average, and was usually too wide.", "The remaining notes are on the crystal's structure and ground state.", "In our tests on five chlorides and bromides, the gap in r²SCAN with a U was up to 1.5 eV too narrow.", "r²SCAN+U+rVV10 can choose the wrong magnetic order, or give one to a crystal that really has none."], "values": {"refractive_index_at_long_wavelengths": 1.76, "electronic_permittivity": 3.11, "refractive_index_at_589_nm": 1.79, "refractive_index_at_589_nm_by_polarisation": {"at 27° from a": 1.76, "at 42° from c": 1.8, "along b": 1.81}, "birefringence_at_long_wavelengths": 0.041, "birefringence_at_589_nm": 0.045, "abbe_number": 42, "onset_of_direct_absorption_at_1_per_μm_eV": 4.68, "onset_above_band_gap_eV": 0.2, "onset_of_direct_absorption_at_10_per_μm_eV": 5.13, "direct_absorption_at_589_nm_per_μm": 0, "efficiency_of_an_ideal_solar_cell_0.5_μm_thick_by_direct_absorption_percent": 0.0}, "structure": {"cell": {"a": 13.163, "b": 3.567, "c": 8.492, "beta": 105.35}, "sites": [["Mg", "4i", 0.3343, 0, 0.6696], ["Ni", "2a", 0, 0, 0], ["Cl", "4i", 0.0301, 0, 0.2931], ["Cl", "4i", 0.3015, 0, 0.3657], ["Cl", "4i", 0.371, 0, 0.9724]], "relaxed_in": "r²SCAN+U+rVV10 (U = 2.4 eV on Ni)", "starting_structure": "a calculated one from the Alexandria database"}, "ground_state": {"method": "r²SCAN+U+rVV10", "program": "dft", "energy_above_hull_meV_per_atom": 6, "magnetic_order": "antiferromagnetic"}, "notes_on_the_results": {"notes": ["Every transition is moved up by 1.06 eV, which makes the least direct gap 4.54 eV, as in HSE06. The band gap in HSE06 is 4.49 eV, and without phonons nothing is absorbed between the two.", "The transition across r²SCAN+U+rVV10's least direct gap is forbidden or nearly so: its Kane energy 2|p|²/m is under 0.01 eV. No transition at that point up to 3.0 eV higher has a mean Kane energy of 1 eV.", "The polarisations' onsets lie close together: their spread, from where one reaches 1 per μm to where all do, is 0.06 eV.", "Up to 12 eV, the mean ε₂, smoothed by 0.1 eV, has peaks of 1.1 at 5.3 eV, 1.1 at 6.3 eV, 0.79 at 7.8 eV and 5.9 at 10.2 eV."]}, "run_times": {"this_property": ["HSE06 single point with band energies (18 atoms, 24 k-points, bands at 7 k-points, spin-polarised): 73 s on 16 vCPUs (Intel Xeon).", "r²SCAN+U+rVV10 single point with independent-particle optics (18 atoms, 135 k-points, 163 bands, k·p interpolation between the k-points, spin-polarised): 72 s on 16 vCPUs (AMD EPYC).", "r²SCAN+U+rVV10 single point with independent-particle optics (18 atoms, 135 k-points, 1 k-point for the optics, 44 empty bands, spin-polarised): 68 s on 16 vCPUs (AMD EPYC).", "Together these used 57 vCPU-minutes."]}}